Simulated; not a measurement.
{"formula": "MgCuBi", "space_group": "F-43m", "property": "relaxed structure and formation energy", "method": {"name": "r²SCAN", "program": "dft", "known_error": "On compounds other than oxides and halides in our tests, it missed measured formation enthalpies by 0.06 eV per atom and volumes by 1.6% on average."}, "notes": ["A learned potential took the relaxation's first steps, and DFT finished it. No distortion of lower symmetry was looked for, except any that an order of spins or orbitals brings, so the crystal may be unstable against one.", "The values with spin–orbit coupling rest on a further run, with no atom moved. All the others leave it out. In our tests on four compounds of Pb, formation energies lay 0.12 eV per atom below measured enthalpies on average without the coupling, and 0.03 below with it.", "The hull is built from a list of measured and predicted phases of these elements, in the same method. Most of those were relaxed by a learned potential and then loosely by DFT, which in a few left the potential's cell as it was.", "In our tests the cohesive energies of 22 transition metals missed by 0.4 eV per atom on average, and a compound carries its elements' errors in proportion.", "Without spin–orbit coupling, which lowers free atoms of Tl, Pb, Bi and Po, the cohesive energy is too high.", "The states at the Fermi level are averaged over about 0.1 eV.", "The formation energy is relative to hcp Mg, fcc Cu and rhombohedral Bi."], "structure": {"cell": {"a": 6.36}, "sites": [["Mg", "4a", 0, 0, 0], ["Cu", "4c", 0.25, 0.25, 0.25], ["Bi", "4b", 0.5, 0.5, 0.5]], "relaxed_in": "r²SCAN", "before_relaxation": {"source": "a calculated one from the Materials Project", "space_group": "F-43m", "cell": {"a": 6.432}, "sites": [["Mg", "4a", 0, 0, 0], ["Cu", "4c", 0.25, 0.25, 0.25], ["Bi", "4b", 0.5, 0.5, 0.5]]}}, "values": {"formation_energy_eV_per_atom": -0.151, "energy_above_hull_meV_per_atom": 29, "cohesive_energy_eV_per_atom": 2.78, "band_gap_eV": 0.0, "states_at_fermi_level_per_eV_per_atom": 0.15, "unenhanced_sommerfeld_coefficient_mJ_per_K2_per_mol_of_atoms": 0.35, "density_g_per_cm3": 7.66, "volume_Å3_per_atom": 21.44, "magnetic_order": "none", "formation_energy_with_spin_orbit_eV_per_atom": -0.12, "band_gap_with_spin_orbit_eV": 0.0, "states_at_fermi_level_with_spin_orbit_per_eV_per_atom": 0.14, "dimensions_of_bonding": 3, "is_polar": false, "nearest_neighbours_Å": {"Cu–Bi": 2.75, "Mg–Cu": 2.75}, "neighbours": {"Mg": "4 Cu at 2.75 Å and 6 Bi at 3.18 Å", "Cu": "4 Mg at 2.75 Å and 4 Bi at 2.75 Å", "Bi": "4 Cu at 2.75 Å and 6 Mg at 3.18 Å"}, "lowest_mixture_of_other_formulas": [{"formula": "Mg3Bi2", "space_group": "Ia-3", "share_of_atoms": 0.556, "formation_energy_eV_per_atom": -0.324, "structure_is_from": "the Materials Project"}, {"formula": "Cu", "share_of_atoms": 0.333}, {"formula": "Bi", "share_of_atoms": 0.111}], "energy_above_that_mixture_meV_per_atom": 29}, "notes_on_the_results": {"notes": ["Learned potentials relaxed some other structures of this formula and put them higher, and DFT didn't calculate them. The nearest are in space groups P4/nmm and Pnma, and are estimated to lie about 75 and 85 meV per atom higher.", "The relaxed crystal is itself among the listed phases, one from the Materials Project, and the Materials Project or the COD lists a sample in its space group.", "No lower state came from starting with parallel spins.", "Its electrons could fill whole bands, but these overlap the next by at least 1.01 eV."]}, "run_times": {"relaxation_and_ground_state": ["r²SCAN single point, 4 runs (3 atoms): from 1 s (8×8×8 k-mesh, light settings) to 6 s (8×8×8 k-mesh, spin-polarised, light settings) on 4 vCPUs (AMD EPYC), summing to 14 s.", "r²SCAN relaxation, 2 runs (3 atoms, 4 steps): 6 s (9×9×9 k-mesh) and 20 s (15×15×15 k-mesh) on 4 vCPUs (AMD EPYC).", "r²SCAN single point with band energies (3 atoms, 9×9×9 k-mesh, bands at 132 k-points): 5 s on 4 vCPUs (AMD EPYC).", "r²SCAN single point with density of states (3 atoms, 13×13×13 k-mesh): 10 s on 4 vCPUs (Intel Xeon 6975P-C).", "r²SCAN+SOC single point with density of states (3 atoms, 13×13×13 k-mesh): 55 s on 4 vCPUs (Intel Xeon Platinum 8488C).", "Together these used 7.3 vCPU-minutes."]}}